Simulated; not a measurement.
{"formula": "CrSnSeF2", "space_group": "P4/mmm", "property": "magnetic moments under pressure", "method": {"name": "r²SCAN, from cells of slightly less and more volume with the shape and atoms relaxed, at 0 K", "program": "dft", "known_error": "In our tests of r²SCAN on three strongly magnetic metals, the net moment's fall with pressure was within 12% of the measured one in two of them, but three times too small in YFe₂, and in 29 crystals whose d ln m/d ln V was 1 or more, another meta-GGA found no magnetic order in half, and typically differed by a factor of two in the rest."}, "notes": ["The values leave out spin–orbit coupling.", "The remaining notes are on the crystal's structure and ground state.", "Without a U, r²SCAN can turn an insulating oxide or halide with moments into a metal.", "r²SCAN can give a metal moments that are too large, or that the real one lacks, and can choose the wrong order."], "caution": "The crystal's structure or ground state is in some doubt; see the notes after the results.", "structure": {"cell": {"a": 4.074, "c": 5.457}, "sites": [["Cr", "1a", 0, 0, 0], ["Sn", "1d", 0.5, 0.5, 0.5], ["Se", "1b", 0, 0, 0.5], ["F", "2f", 0, 0.5, 0]], "relaxed_in": "r²SCAN", "starting_structure": "a calculated one from the Alexandria database"}, "values": {"log_moment_slope_with_log_volume": 0.02, "hydrostatic_bulk_modulus_GPa": 54.5}, "ground_state": {"method": "r²SCAN", "program": "dft", "energy_above_hull_meV_per_atom": 237, "magnetic_order": "ferromagnetic"}, "notes_on_the_results": {"notes": ["With 2% less and more volume (steps of 0.02 in ln V), and the shape and atoms relaxed, in the same magnetic order, the pressure changes by +1.16 and −1.02 GPa, which is a bulk modulus of 54.5 GPa. Each 1% of volume changes a by 0.13% and c by 0.75%.", "The integral of the spin density's size, which is 0.83 μB per atom, changes by −0.02% when squeezed and by +0.05% when stretched, so d ln m/d ln V is 0.02. The net moment doesn't change.", "The remaining notes are on the crystal's structure and ground state.", "The Cr ions lie on a symmetry axis and, by a rough count from the net moment, may have their d level partly filled, and no run started from a Jahn–Teller distortion that alternates from ion to ion. So r²SCAN could have missed a gap that needs such a distortion, or an order of the orbitals or charges."]}, "run_times": {"this_property": ["r²SCAN relaxation in a fixed cell, 5 runs (5 atoms, 972 k-points, spin-polarised, 1 step): 7 to 13 s each on 16 vCPUs (AMD EPYC), summing to 46 s."]}}